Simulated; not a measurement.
{"formula": "Mg3Si6P8", "space_group": "P4_332", "property": "point defect", "of": {"defect": "P vacancy", "site": ["P", "24e", 0.1117, 0.1374, 0.3757]}, "method": {"name": "DD-RSH-CAM supercell at one k-point, with the atoms held where r²SCAN left them after a search in PBEsol, and corrected for its size", "program": "VASP 6.6.1, with our DFT code for the band gap and the permittivities, and pydefect 0.10.1 for the correction"}, "notes": ["Only the nearest neighbours are listed, so longer bonds may be left out.", "The remaining notes are on the crystal's structure and ground state.", "The gap in r²SCAN is typically 20 to 30% too narrow, by our tests."], "caution": "Some of these results are doubtful; see the notes after them.", "values": {"host_band_gap_eV": 2.84, "stable_charges": [2, 1, 0, -1], "transition_levels": [{"charges": "+2/+1", "above_valence_band_eV": 0.12, "below_conduction_band_eV": 2.72}, {"charges": "+1/0", "above_valence_band_eV": 1.45, "below_conduction_band_eV": 1.39}, {"charges": "0/-1", "above_valence_band_eV": 1.56, "below_conduction_band_eV": 1.27}]}, "structure": {"cell": {"a": 11.287}, "sites": [["Mg", "4a", 0.125, 0.125, 0.125], ["Mg", "8c", 0.4888, 0.4888, 0.4888], ["Si", "24e", 0.049, 0.3198, 0.4205], ["P", "8c", 0.3537, 0.3537, 0.3537], ["P", "24e", 0.1117, 0.1374, 0.3757]], "relaxed_in": "r²SCAN", "starting_structure": "a calculated one from the Open Quantum Materials Database"}, "ground_state": {"method": "r²SCAN", "program": "our DFT code", "energy_above_hull_meV_per_atom": 8, "magnetic_order": "none"}, "notes_on_the_results": {"notes": ["Charges from +3 to −1 were calculated, in a supercell of 68 atoms whose images lie 11.3 Å apart. There, at one mean-value k-point, away from Γ, VASP relaxed 18 defect structures with PBEsol, and then, with r²SCAN, the best at each charge that the defect held. A relaxation stops, often at its first step in the second functional, once it is predicted to gain under 4 meV more in the first or 8 meV in the second, and that gain is counted. One that runs out of steps may have up to 50 meV left. The size correction (after Kumagai and Oba) uses a static permittivity of 10.9. Of two sites it is on the one that is lowest at a charge of +1, by 1.53 eV in PBEsol. Its other charges were started only there, and on another site its levels may differ.", "VASP then ran DD-RSH-CAM on five of the defect's structures and on the perfect cell, with the atoms held. Those are the states that were stable in r²SCAN or might become so, and the hybrid hasn't tested any other charge. The valence-band top is the perfect cell's highest level, moved by r²SCAN's step from its k-point to the true top, and the gap of 2.8 eV is DD-RSH-CAM's by our DFT code. DD-RSH-CAM's share of exact exchange falls from 100% at short range to 12% at long range, which is the inverse of the crystal's electronic permittivity, and is half way between at 0.4 Å.", "As the Fermi level rises through the gap, the defect's charge goes from +2 to +1, then 0, then −1. (+2/+1) lies 0.12 eV above the valence-band top and 2.72 eV below the conduction-band bottom. (+1/0) lies 1.45 eV above the valence-band top and 1.39 eV below the conduction-band bottom. (0/−1) lies 1.56 eV above the valence-band top and 1.27 eV below the conduction-band bottom.", "Counting from the valence-band top, the study from r²SCAN's energies, in HSE06's gap of 2.7 eV, has (+2/+1) at 0.13 eV; (+1/0) at 1.26 eV; (0/−1) at 1.54 eV. That puts (+2/+1) 2.56 eV, (+1/0) 1.43 eV and (0/−1) 1.15 eV below HSE06's conduction-band bottom. Not all of that study's levels are settled.", "At a charge of +1, one P atom nearby moves 1.6 Å, to lie between two empty sites, and then has 2 Si at 2.22 to 2.26 Å and 1 Mg at 2.54 Å, and two Si have formed a bond of 2.50 Å. At a charge of 0, with one unpaired electron and 57% of the atoms' spin on two Si, its 2 nearest Si (at first 2.23 Å away) move about 0.15 Å inwards, and its nearest Mg (at first 2.51 Å away) moves about 0.35 Å inwards. At a charge of +2, with one unpaired electron and 59% of the atoms' spin on two P, one P atom nearby moves 1.7 Å, to lie between two empty sites, and then has 2 Si at 2.24 to 2.28 Å and 1 Mg at 2.63 Å, and two Si have formed a bond of 2.48 Å. At a charge of −1, its 2 nearest Si (at first 2.23 Å away) move about 0.15 Å inwards, and its nearest Mg (at first 2.51 Å away) moves about 0.6 Å inwards.", "That near the valence-band top, and at so high a charge, (+2/+1) may not lie in the gap at all, given the error of the correction for the cell's size.", "The charge 0 is stable by only 0.06 eV, which is within this method's error, so it may not be stable at all."], "on_the_method": {"known_error": "This sort of defect wasn't checked systematically, but donors' levels deeper than 0.1 eV were 0.4 eV from measured ones on average, and anion vacancies' 0.2 eV."}}, "run_times": {"this_property": ["Our DFT code, r²SCAN DFPT permittivity and Born charges with their ground state (68 atoms, 3×3×3 k-mesh, further k-points of its own for the field's response): 82 s on 16 vCPUs (Intel Xeon).", "Our DFT code, RPA@r²SCAN dielectric matrix at one q-point with its ground state (68 atoms, 1 k-point, 5,999 empty bands, 100 eV screening cutoff): 19 min on 16 vCPUs (Intel Xeon).", "Our DFT code, DD-RSH-CAM single point (68 atoms, 4 k-points): 1.8 min on 32 vCPUs (AMD EPYC).", "Our DFT code, DD-RSH-CAM's screened stand-in single point with band energies (68 atoms, 4 k-points, bands at 3 k-points): 3.5 min on 32 vCPUs (AMD EPYC).", "Our DFT code, r²SCAN single point (68 atoms, 2×2×2 k-mesh): 41 s on 4 vCPUs (Intel Xeon).", "Our DFT code, HSE06 single point with band energies (68 atoms, 4 k-points, bands at 3 k-points): 6.2 min on 32 vCPUs (Intel Xeon).", "Our DFT code, r²SCAN single point with band energies (68 atoms, 3×3×3 k-mesh, bands at 4 k-points): 40 s on 16 vCPUs (Intel Xeon).", "Our DFT code, r²SCAN DFPT Γ-point phonons, permittivity and Born charges with their ground state (68 atoms, 3×3×3 k-mesh, further k-points of its own for the field's response): 6.9 min on 16 vCPUs (Intel Xeon).", "pydefect, finite-size charge corrections, 23 runs: 2 to 3 s each on 4 vCPUs, summing to 47 s.", "Its runs, timed or not, include those on the perfect crystal, and the semilocal search for the defect's structures."]}}